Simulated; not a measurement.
{"formula": "Mn2AuS4", "space_group": "Fd-3m", "property": "relaxed structure and formation energy", "method": {"name": "r²SCAN", "program": "dft", "known_error": "On magnetic metals in our tests, it missed measured formation enthalpies by 0.08 eV per atom and volumes by 2% on average. Its competing phases and elements may have used any of our builds. Put on one zero, their energies agreed within 0.13 meV per atom in nine of ten, but about one magnetic run in fifty ended in another state."}, "notes": ["A learned potential took the relaxation's first steps, and DFT finished it. No distortion of lower symmetry was looked for, except any that an order of spins or orbitals brings, so the crystal may be unstable against one.", "The values with spin–orbit coupling rest on a further run, with no atom moved and the spins started along c. All the others leave it out.", "The hull is built from a list of measured and predicted phases of these elements, in the same method. Most of those were relaxed by a learned potential and then loosely by DFT, which in a few left the potential's cell as it was.", "In our tests the cohesive energies of 22 transition metals missed by 0.4 eV per atom on average, and a compound carries its elements' errors in proportion.", "The states at the Fermi level are averaged over about 0.1 eV.", "Our list of phases has no other structure of this formula, so none was compared.", "Without a U, r²SCAN can turn an insulating sulfide or selenide with moments into a metal, as r²SCAN did GaV₄S₈ in our tests, though most such metals had no gap in HSE06 either.", "r²SCAN can give a metal moments that are too large, or that the real one lacks, and can choose the wrong order."], "structure": {"origin_choice": 2, "cell": {"a": 10.167}, "sites": [["Mn", "16c", 0, 0, 0], ["Au", "8b", 0.375, 0.375, 0.375], ["S", "32e", 0.2375, 0.2375, 0.2375]], "relaxed_in": "r²SCAN", "before_relaxation": {"source": "a calculated one from the Alexandria database", "space_group": "Fd-3m", "origin_choice": 2, "cell": {"a": 9.984}, "sites": [["Mn", "16c", 0, 0, 0], ["Au", "8b", 0.375, 0.375, 0.375], ["S", "32e", 0.2348, 0.2348, 0.2348]]}}, "values": {"formation_energy_eV_per_atom": -0.645, "energy_above_hull_meV_per_atom": 47, "cohesive_energy_eV_per_atom": 3.74, "band_gap_eV": 0.0, "states_at_fermi_level_per_eV_per_atom": 0.43, "unenhanced_sommerfeld_coefficient_mJ_per_K2_per_mol_of_atoms": 1.02, "density_g_per_cm3": 5.5, "volume_Å3_per_atom": 18.77, "magnetic_order": "ferromagnetic", "kind_of_order_is_decided_in_this_method": true, "net_moment_μB_per_formula_unit": 7.0, "formation_energy_with_spin_orbit_eV_per_atom": -0.646, "band_gap_with_spin_orbit_eV": 0.0, "states_at_fermi_level_with_spin_orbit_per_eV_per_atom": 0.45, "dimensions_of_bonding": 3, "is_polar": false, "nearest_neighbours_Å": {"Au–S": 2.42, "Mn–S": 2.42}, "neighbours": {"Mn": "6 S at 2.42 Å [MnS₆ octahedron, angles 84 to 96°]", "Au": "4 S at 2.42 Å [AuS₄ tetrahedron]", "S": "3 Mn at 2.42 Å and 1 Au at 2.42 Å"}, "shortest_distances_of_other_pairs_Å": {"Mn–Mn": 3.59}, "lowest_mixture_of_other_formulas": [{"formula": "MnS2", "space_group": "P-3m1", "share_of_atoms": 0.429, "formation_energy_eV_per_atom": -0.782, "structure_is_by_analogy": true}, {"formula": "AuS", "space_group": "C2/m", "share_of_atoms": 0.286, "formation_energy_eV_per_atom": -0.126, "structure_is_from": "our own calculations"}, {"formula": "MnS", "space_group": "F-43m", "share_of_atoms": 0.286, "formation_energy_eV_per_atom": -1.12, "structure_is_from": "the Materials Project"}], "energy_above_that_mixture_meV_per_atom": 47}, "notes_on_the_results": {"notes": ["Through its 6 S, Mn shares edges with 6 Mn, and corners with 6 Au. Through its 4 S, Au shares corners with 12 Mn.", "The formation energy is relative to antiferromagnetic δ-Mn (lower in r²SCAN than its usual form), fcc Au and orthorhombic S₈.", "The MnS in the mixture lies 45 meV per atom below its usual form, which is in space group Fm-3m (COD 9008675)."]}, "run_times": {"relaxation_and_ground_state": ["The learned potential PET-OMat, first guess at the structure, which DFT may not use (14 atoms): 11 s on 4 vCPUs (AMD EPYC).", "r²SCAN single point, 4 runs (14 atoms, spin-polarised): from 9 s (4×4×4 k-mesh) to 19 s (7×7×7 k-mesh) on 4 vCPUs (AMD EPYC), summing to 53 s.", "r²SCAN single point, 5 runs (spin-polarised): from 6 s (14 atoms, 6×6×6 k-mesh, light settings) to 26 s (28 atoms, 108 k-points, light settings) on 16 vCPUs (AMD EPYC), summing to 94 s.", "r²SCAN relaxation, 4 runs (14 atoms, spin-polarised): from 15 s (6×6×6 k-mesh, 6 steps) to 27 s (6×6×6 k-mesh, 8 steps) on 16 vCPUs (AMD EPYC), summing to 76 s.", "r²SCAN single point with band energies (14 atoms, 7×7×7 k-mesh, bands at 47 k-points, spin-polarised): 14 s on 16 vCPUs (AMD EPYC).", "r²SCAN single point with band energies, 2 runs (14 atoms, 7×7×7 k-mesh, bands at 2 k-points, spin-polarised): 20 to 21 s each on 4 vCPUs (AMD EPYC).", "r²SCAN single point with density of states (14 atoms, 4×4×4 k-mesh, 8×8×8 k-mesh for the density of states, spin-polarised): 8 s on 16 vCPUs (AMD EPYC).", "r²SCAN+SOC single point with density of states (14 atoms, 4×4×4 k-mesh, 8×8×8 k-mesh for the density of states): 32 s on 16 vCPUs (AMD EPYC).", "Together these used 67 vCPU-minutes."]}}